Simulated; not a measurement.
{"formula": "Bi12GeO20", "space_group": "I23", "property": "the elastic constants, and the bulk, shear and Young's moduli", "method": {"name": "small strains, starting from the crystal as relaxed in vdW-DF-cx", "program": "VASP 6.6.1", "run_in": "vdW-DF-cx", "as_run": ["VASP strained the relaxed crystal, in vdW-DF-cx."], "in_general": "The cell is strained slightly along each independent direction, its atoms are relaxed, and the elastic constants are read from the stresses, in the ground state's own method and magnetic order. The moduli are Hill's means for a dense polycrystal at 0 K. They say how a perfect crystal gives at first, and nothing of when it yields or breaks. Our DFT code, VASP or ABINIT gives the forces and stresses, and our own scripts fit the constants to them. Outside our DFT code they also relax the atoms, and they correct VASP's stress for its cutoff."}, "notes": ["VASP strained the relaxed crystal, in vdW-DF-cx."], "values": {"bulk_modulus_in_GPa": 64, "shear_modulus_in_GPa": 35, "Young's_modulus_in_GPa": 90}, "structure": {"cell": {"a": 10.113}, "sites": [["Bi", "24f", 0.0145, 0.1752, 0.6803], ["Ge", "2a", 0, 0, 0], ["O", "8c", 0.1016, 0.1016, 0.1016], ["O", "8c", 0.3035, 0.3035, 0.3035], ["O", "24f", 0.0115, 0.3673, 0.2439]], "relaxed_in": "vdW-DF-cx", "starting_structure": "a measured one from the Crystallography Open Database"}, "notes_on_the_results": {"notes": ["Elastic constants in GPa (atoms relaxed under strains of about 1%): C₁₁ = 131, C₁₂ = 30.3, C₄₄ = 28.0.", "A polycrystal, by Hill's mean: bulk modulus 63.7 GPa, shear modulus 35.4 GPa, Young's modulus 89.7 GPa, Poisson's ratio 0.27."]}, "run_times": {"this_calculation": ["The learned potential PET-OMat, finite-difference Hessian to precondition DFT's relaxation, 3 runs (33 atoms): 11 to 17 s each on 4 vCPUs (AMD EPYC), summing to 45 s.", "VASP, vdW-DF-cx relaxation in a fixed cell for the elastic constants, 3 runs (33 atoms, 32 k-points): from 4.1 min (2 steps) to 16 min (4 steps) on 32 vCPUs, summing to 31 min.", "Together these used 16 vCPU-hours."]}}